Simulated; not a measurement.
{"formula": "BaAs2Te2Se6", "space_group": "P-1", "property": "electric field gradients and quadrupole couplings", "method": {"name": "r²SCAN+rVV10", "program": "dft", "known_error": "In our tests on 74 crystals, 83 quadrupole couplings of various elements lay typically 10% from the measured ones, and within 25% four times in five, though small ones can be far off."}, "notes": ["The gradients are for atoms at rest. Vzz is the tensor's principal value of largest size. A coupling is the size of eQVzz/h, for the isotope's tabulated quadrupole moment Q (Stone, IAEA, INDC(NDS)-0833, 2021). A site's number counts its element's sites in the structure's order.", "Spin–orbit coupling is left out, which can move the gradients at and beside Te. In our tests it moved some heavy elements' by next to nothing, and Bi's in Bi₂Se₃ by over half.", "The remaining notes are on the crystal's structure and ground state.", "Without spin–orbit coupling, a narrow gap in r²SCAN+rVV10 of a compound of Sb, Te, Hg or Tl can be too wide as well as too narrow."], "caution": "Some of these results are doubtful; see the notes after them.", "structure": {"cell": {"a": 5.601, "b": 7.254, "c": 8.718, "alpha": 86.88, "beta": 70.73, "gamma": 87.36}, "sites": [["Ba", "1a", 0, 0, 0], ["As", "2i", 0.4327, 0.5861, 0.2053], ["Te", "2i", 0.3123, 0.9365, 0.3637], ["Se", "2i", -0.0019, 0.6755, 0.311], ["Se", "2i", 0.3325, 0.7964, 0.6333], ["Se", "2i", 0.4301, 0.264, 0.0625]], "relaxed_in": "r²SCAN+rVV10", "starting_structure": "a calculated one from the Alexandria database"}, "values": {"sites": {"Ba": {"Vzz_1e21_V_per_m2": -1.53, "asymmetry": 0.73, "isotope": "137Ba", "quadrupole_coupling_size_MHz": 8.74, "highest_NQR_line_MHz": 4.74}, "As": {"Vzz_1e21_V_per_m2": -12.6, "asymmetry": 0.54, "Vzz_axis": "at 40° to its shortest bond (to Se)", "isotope": "75As", "quadrupole_coupling_size_MHz": 95.1, "highest_NQR_line_MHz": 49.8}, "Te": {"Vzz_1e21_V_per_m2": -69.9, "asymmetry": 0.41}, "Se1": {"Vzz_1e21_V_per_m2": -35.7, "asymmetry": 0.53}, "Se2": {"Vzz_1e21_V_per_m2": 43.7, "asymmetry": 0.8}, "Se3": {"Vzz_1e21_V_per_m2": -28.1, "asymmetry": 0.97}}}, "ground_state": {"method": "r²SCAN+rVV10", "program": "dft", "energy_above_hull_meV_per_atom": 110, "magnetic_order": "none"}, "notes_on_the_results": {"notes": ["By Löwdin's projections, As's p orbital along the axis of Vzz holds 1.05 electrons, and the two across it 0.88 each on average. These counts move charge from anions to cations, so they compare only between sites with like neighbours, and to about 0.03 electron. In our tests an imbalance of under 0.2 electron followed the gradient poorly.", "Where the asymmetry is near 1, Vzz's sign and axis say little."]}, "run_times": {"this_property": ["r²SCAN+rVV10 single point with electric field gradients (11 atoms, 140 k-points): 16 s on 16 vCPUs (AMD EPYC).", "r²SCAN+rVV10 single point (11 atoms, 140 k-points): 24 s on 16 vCPUs (AMD EPYC).", "Together these used 11 vCPU-minutes."]}}